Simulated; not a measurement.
{"formula": "PdAu3", "space_group": "Pm-3m", "property": "relaxed structure and ground state", "method": {"name": "r²SCAN+rVV10", "program": "dft", "spin_orbit_shift_from": {"band gap": "r²SCAN+rVV10+SOC", "formation energy": "r²SCAN+rVV10+SOC"}, "in_general": "The crystal is relaxed with density functional theory in a plane-wave PAW code, using r²SCAN+rVV10, with spin. That is r²SCAN, a meta-GGA functional, with the nonlocal rVV10 term for dispersion forces. DFT starts from a learned potential's guess (PET-MAD or PET-OMat) where that lies near the starting structure, and from the starting structure too where the guess goes far. A few collinear magnetic orders are tried wherever a moment survives, and the relaxation keeps the starting symmetry unless such an order lowers it. All this is at 0 K, for perfectly ordered crystals, without zero-point energy, spin–orbit coupling or a Hubbard U.", "caveats": ["It usually exists as a random alloy. This is an ordered model of it, of the Cu₃Au type."]}, "values": {"volume_Å3_per_atom": 16.54, "density_g_per_cm3": 17.51, "formation_energy_eV_per_atom": -0.087, "cohesive_energy_eV_per_atom": 4.06, "band_gap_eV": 0.0, "formation_energy_with_spin_orbit_eV_per_atom": -0.094, "band_gap_with_spin_orbit_eV": 0.0, "magnetic_order": "none"}, "structure": {"cell": {"a": 4.044}, "sites": [["Pd", "1a", 0, 0, 0], ["Au", "3c", 0, 0.5, 0.5]], "relaxed_in": "r²SCAN+rVV10", "starting_structure": "a calculated one from the Materials Project", "before_relaxation": {"space_group": "Pm-3m", "cell": {"a": 4.071}, "sites": [["Pd", "1a", 0, 0, 0], ["Au", "3c", 0, 0.5, 0.5]]}}, "notes_on_the_results": {"notes": ["Relaxed PdAu₃: space group Pm-3m, 4 atoms in the primitive cell, 16.54 Å³ per atom, 17.51 g/cm³", "Neighbours: Pd has 12 Au at 2.86 Å [cuboctahedron]. Au has 4 Pd at 2.86 Å and 8 Au at 2.86 Å [cuboctahedron].", "Formation energy: −0.087 eV per atom, from fcc Pd (space group Fm-3m, ferromagnetic in r²SCAN+rVV10, unlike the real metal; the moments lower it by about 10 meV per atom) and fcc Au (space group Fm-3m).", "Magnetism: no moments. No lower state came from starting with parallel spins.", "Band gap (r²SCAN+rVV10): none, so it is a metal. The density of states at the Fermi level, averaged over about 0.1 eV, is 0.32 per eV per atom.", "In r²SCAN+rVV10 it is a metal with spin–orbit coupling and without it. The coupling hardly changes the density of states at the Fermi level.", "In r²SCAN+rVV10 the coupling lowers the formation energy by 0.007 eV per atom, to −0.094."]}, "run_times": {"this_calculation": ["The learned potential PET-MAD, first guess at the structure, which DFT may not use (4 atoms): 17 s on 4 vCPUs (AMD EPYC).", "r²SCAN+rVV10 single point, 4 runs (4 atoms): from 3 s (128 k-points, spin-polarised) to 4 s (500 k-points, spin-polarised, light settings) on 4 vCPUs (AMD EPYC), summing to 13 s.", "r²SCAN+rVV10 relaxation (4 atoms, 9×9×9 k-mesh, 5 steps): 4 s on 4 vCPUs (AMD EPYC).", "r²SCAN+rVV10 relaxation (4 atoms, 3,456 k-points, 6 steps): 7 s on 16 vCPUs (Intel Xeon).", "r²SCAN+rVV10 single point with band energies (4 atoms, 686 k-points, bands at 140 k-points): 6 s on 4 vCPUs (Intel Xeon).", "r²SCAN+rVV10 single point with density of states (4 atoms, 2,048 k-points): 5 s on 4 vCPUs (AMD EPYC).", "r²SCAN+rVV10+SOC single point with density of states (4 atoms, 2,048 k-points): 8 s on 16 vCPUs (Intel Xeon).", "Together these used 7.0 vCPU-minutes."]}}